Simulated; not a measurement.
{"material": "amorphous La₂Si₂O₇", "defect": "Ce in place of La", "method": "These results are calculated by density functional theory, in the hybrid HSE06 unless a key names another functional. The film is modelled by 6 periodic cells, with no surface, which were chosen from 8 for a low energy, a wide gap and few dangling bonds. First the learned potential PET-MAD-S 1.6 quenched them from the melt at about 70 K/ps, with springs to keep hot anions from pairing. r²SCAN then aged each by keeping whichever of over 100 local disturbances lowered it, and r²SCAN+rVV10 relaxed it to zero stress. Plain r²SCAN then relaxed its atoms once more. Each site is a random La atom of a cell. The film only relaxes about the defect, and isn't melted or annealed with it, so an impurity that was there during growth may be bonded otherwise. Our plane-wave PAW DFT code relaxed each charge at fixed volume and spin, first in r²SCAN (500 eV) from distorted starts and from the neighbouring charges' structures, and then in HSE06 (450 eV) from the best of those, at Γ. Spin–orbit coupling and zero-point motion are left out. Charged cells have Kumagai and Oba's correction, and vertical levels that of Gake et al., both in our own code, with the film's dielectric constants from perturbation theory in r²SCAN, at Γ in one to three of its cells.", "known_error": "In our tests, mostly on vacancies, H and main-group guests in oxides and nitrides, a site's thermodynamic level in HSE06 moved by 0.05 eV in VASP at the same structures (root mean square), by 0.2 in a cell four times as large, and by 0.2 with 60% more starts, which moved a mean of six sites by 0.1. Most hardly moved, and a few by 1 eV or more. Those starts moved HSE06's vertical levels by 0.4 eV, and formation energies in both HSE06 and r²SCAN by 0.2, apart from two sites in Si₃N₄. Where we compared them, HSE06's gaps of such cells lay from about 1.5 eV under measured ones (SiO₂ and AlN) to about 1 over (Nb₂O₅), so whether a level near an edge is in a real film's gap isn't settled.", "check_against_measurements": "In HSE06, eleven vertical levels in amorphous oxides were 0.9 eV from measured absorption, photoemission and detrapping energies (root mean square), which misses our bar of 0.6, though an absorption also has the attraction that these leave out. The error in a change was 1.2 eV, against 2.1 for predicting none. HSE06's thermodynamic levels in two silicate glasses failed against redox potentials in melts: under 80% of pairs were in order, and changes were worse than predicting none. A melt compensates each charge and these cells don't, and the errors follow the defect's charge, by about 1 eV for each unit.", "definitions": "A level is the Fermi level at which two relaxed charges are equal in energy, whatever barrier lies between them. A vertical level keeps the atoms of its first charge, and has no attraction between electron and hole. Each method's edges are its own highest filled and lowest empty levels of the same cell with nothing added. They can be tail states, and they and the film's own traps can lie on the miscoordinated atoms that a fast quench leaves. U is the level at which a charge gains an electron less that at which it loses one. It is given only at sites where every carrier is on or beside the defect, and the spin on the Ce changes in both steps with no bond between anions made or broken, so its mean needn't be the difference of the mean levels. A carrier counts as spread if under about half of it lies in a sphere of 15 atoms' volume. So small a cell can't hold a shallow, hydrogen-like state. A state with no unpaired electron is spin-restricted. Each method has its own state of each charge, which is the lowest that it found, except that one with a spread carrier has to be 0.7 eV lower to count, and one with a carrier trapped elsewhere 0.5 eV. Charges that weren't tried can be lower, as the film itself can trap further carriers. A bond is any contact within 0.45 Å of the covalent radii's sum that no third atom bridges at over 80°. Formation energies have the Fermi level at the method's own valence edge, and exchange atoms with fcc Ce and double hcp La. They leave out what the glass itself gained, where undoing the defect shows a gain. If the Ce held all the change, its formal valence would be the charge plus 3. An atom's spin or share is that in its Voronoi cell.", "charges_tried": ["+1", "0", "−1"], "site": "6 of 6", "place_angstrom": [4.55, 1.27, 8.06], "bonds_of_the_La_that_was_there_in_r2scan": "O at 2.33, O at 2.37, O at 2.47, O at 2.51, O at 2.51, O at 2.61, O at 2.71 Å", "the_host_cells_atoms_by_number_of_bonds_in_r2scan": {"La": {"6": 3, "7": 9, "8": 8}, "O": {"2": 5, "3": 45, "4": 20}, "Si": {"4": 20}}, "structure_before_relaxing_made_from_the_r2scan_host": {"lattice_angstrom": [[11.977, -0.311, 0.285], [-0.309, 11.547, -0.32], [0.277, -0.315, 11.584]], "positions_angstrom": {"La1": [6.48, 7.74, 9.42], "La2": [6.66, 2.02, 5.07], "La3": [6.73, 9.96, 1.28], "La4": [5.47, 8.17, 4.59], "La5": [9.79, 0.38, -0.18], "La6": [0.75, 9.2, 0.28], "La7": [9.28, 1.43, 8.03], "La8": [9.36, 7.27, 3.29], "La9": [0.95, -0.21, 9.03], "La10": [10.35, 4.17, 1.32], "La11": [0.18, 10.12, 3.99], "La12": [3.38, 5.8, 7.99], "La13": [1.19, 6.81, 2.99], "La14": [9.71, 8.81, 7.21], "La15": [10.14, 1.26, 3.69], "La16": [2.3, 3.26, 2.92], "La17": [10.43, 4.46, 5.61], "La18": [10.85, 5.68, 9.47], "La19": [4.13, 1.22, 0.53], "O20": [10.9, 0.72, 9.35], "O21": [4.3, 6.11, 5.93], "O22": [7.11, 6.42, 4.7], "O23": [6.88, 0.84, 7.22], "O24": [5.88, 3.31, 6.88], "O25": [1.76, 9.28, 9.64], "O26": [8.2, 0.31, 10.0], "O27": [4.76, 9.42, 2.6], "O28": [12.27, -0.19, 2.82], "O29": [6.24, 9.87, 10.7], "O30": [9.47, 3.77, 10.65], "O31": [1.03, 2.46, 6.84], "O32": [11.06, 7.54, 11.03], "O33": [10.6, 5.21, 3.43], "O34": [10.61, 9.65, 9.42], "O35": [6.36, 10.16, 8.28], "O36": [7.37, 7.7, 7.06], "O37": [9.0, 10.79, 2.36], "O38": [4.6, 4.47, 3.8], "O39": [3.07, 10.6, 7.9], "O40": [2.05, 1.42, 4.75], "O41": [12.03, 2.73, 4.66], "O42": [4.12, 8.09, 8.87], "O43": [1.0, 4.77, 1.53], "O44": [1.9, 1.77, 1.2], "O45": [6.54, 0.85, 1.4], "O46": [1.96, 8.95, 2.43], "O47": [4.11, 1.54, 3.18], "O48": [1.06, 5.03, 7.97], "O49": [8.48, 10.72, 6.93], "O50": [2.17, 5.01, 4.57], "O51": [11.52, 7.1, 7.72], "O52": [6.55, 3.22, 2.64], "O53": [7.26, 5.24, 10.86], "O54": [7.47, 9.0, 3.43], "O55": [11.27, 1.8, 1.48], "O56": [9.02, 2.71, 5.3], "O57": [3.42, 3.42, 8.47], "O58": [4.2, 3.59, 1.38], "O59": [4.5, 0.99, 5.71], "O60": [8.79, 9.69, -0.13], "O61": [8.8, 2.25, 1.72], "O62": [9.44, 6.7, 5.76], "O63": [9.03, 7.57, 9.39], "O64": [5.59, 0.6, 10.04], "O65": [7.43, 3.43, 8.99], "O66": [1.95, 6.67, 11.94], "O67": [12.51, -0.58, 11.76], "O68": [2.17, 8.09, 7.31], "O69": [0.2, 9.83, 6.65], "O70": [2.98, 1.52, 10.12], "O71": [0.68, 7.87, 5.06], "O72": [5.75, 5.52, 8.5], "O73": [10.85, 3.44, 7.93], "O74": [9.69, 9.52, 4.64], "O75": [3.6, 6.93, 3.56], "O76": [2.86, 10.77, 3.8], "O77": [0.92, 2.81, 9.33], "O78": [5.92, 5.64, 1.75], "O79": [5.99, 10.03, 5.71], "O80": [2.6, 4.29, 10.76], "O81": [3.07, 10.71, 0.98], "O82": [12.04, 4.78, 11.23], "O83": [7.89, 5.05, 6.98], "O84": [8.52, 6.01, 1.39], "O85": [11.41, 8.09, 2.69], "O86": [8.15, 0.09, 4.7], "O87": [11.52, 0.4, 5.7], "O88": [6.63, 7.78, 0.38], "O89": [7.19, 2.75, 11.6], "Si90": [0.62, 1.9, 5.38], "Si91": [2.9, 9.1, 8.48], "Si92": [7.22, 2.29, 1.43], "Si93": [6.64, 4.35, 7.83], "Si94": [7.87, 3.77, 10.53], "Si95": [0.68, 8.25, 6.63], "Si96": [6.78, -0.47, 9.98], "Si97": [7.84, 6.48, 6.12], "Si98": [3.25, 9.93, 2.38], "Si99": [8.46, 10.24, 3.81], "Si100": [5.3, 4.27, 2.32], "Si101": [7.05, 6.28, 0.76], "Si102": [0.5, 1.01, 1.19], "Si103": [1.53, 5.15, 11.66], "Si104": [9.93, 8.52, 10.4], "Si105": [0.46, 3.54, 7.94], "Si106": [3.66, 5.65, 4.53], "Si107": [6.85, 10.77, 6.81], "Si108": [3.55, 0.76, 4.46], "Si109": [2.51, 3.01, 9.75], "Ce110": [4.55, 1.27, 8.06]}}, "gap_in_hse06_ev": 5.77, "gap_in_r2scan_ev": 4.46, "levels": [{"charges": "+1/0", "above_valence_edge_in_hse06_ev": 1.86, "below_conduction_edge_in_hse06_ev": 3.91, "above_valence_edge_in_r2scan_ev": 1.6}, {"charges": "0/−1", "above_valence_edge_in_hse06_ev": 4.96, "below_conduction_edge_in_hse06_ev": 0.81, "above_valence_edge_in_r2scan_ev": 4.03, "notes_on_hse06": ["Here a carrier lies mainly on the film's atoms beyond the defect's first neighbours at charge −1, in a trap that the film has anyway or that the defect made."]}], "vertical_levels": [{"from_charge": "+1", "to_charge": "0", "above_valence_edge_in_hse06_ev": 3.26, "below_conduction_edge_in_hse06_ev": 2.51}, {"from_charge": "0", "to_charge": "+1", "above_valence_edge_in_hse06_ev": 0.54, "below_conduction_edge_in_hse06_ev": 5.22}], "states_in_hse06": [{"charge": "+1", "unpaired_electrons": 0, "lowest_of_the_charges_tried_at_fermi_levels": "below 1.86 eV", "formation_energy_in_r2scan_ev": -1.39, "correction_included_in_hse06_ev": 0.13, "bonds_of_the_added_Ce": "O at 2.16, O at 2.17, O at 2.32, O at 2.36, O at 2.37, O at 2.50, O at 2.61 Å", "unpaired_electrons_tried_in_either_method": [0], "starts": {"HSE06": 1, "r²SCAN": 6}, "largest_force_ev_per_angstrom": 0.038, "relaxed_positions_of_atoms_that_moved_over_0.15_angstrom": {"O23": [6.73, 0.75, 7.28], "O24": [5.86, 3.18, 6.97], "O39": [3.25, 10.69, 7.96], "O47": [4.29, 1.57, 3.48], "O59": [4.25, 0.95, 6.0]}}, {"charge": "0", "unpaired_electrons": 1, "carriers": "on or beside the defect", "lowest_of_the_charges_tried_at_fermi_levels": "above 1.86 eV and below 4.96 eV", "formation_energy_in_r2scan_ev": 0.22, "bonds_of_the_added_Ce": "O at 2.30, O at 2.35, O at 2.47, O at 2.48, O at 2.49, O at 2.58, O at 2.68 Å", "atoms_with_most_spin": [{"atom": "Ce110", "spin": 0.99}], "unpaired_electrons_tried_in_either_method": [1], "starts": {"HSE06": 1, "r²SCAN": 9}, "largest_force_ev_per_angstrom": 0.035}, {"charge": "−1", "unpaired_electrons": 2, "carriers": "some trapped elsewhere in the film", "lowest_of_the_charges_tried_at_fermi_levels": "above 4.96 eV", "formation_energy_in_r2scan_ev": 4.25, "correction_included_in_hse06_ev": 0.11, "bonds_of_the_added_Ce": "O at 2.29, O at 2.34, O at 2.47, O at 2.48, O at 2.48, O at 2.58, O at 2.65 Å", "atoms_with_most_spin": [{"atom": "Ce110", "spin": 0.99}, {"atom": "La15", "spin": 0.28, "from_the_added_atom_angstrom": 7.1, "bonds": "O at 2.44, O at 2.55, O at 2.56, O at 2.58, O at 2.61, O at 2.61, O at 2.65, O at 2.70 Å"}, {"atom": "La10", "spin": 0.18, "from_the_added_atom_angstrom": 8.1, "bonds": "O at 2.40, O at 2.42, O at 2.52, O at 2.53, O at 2.60, O at 2.63, O at 2.74 Å"}, {"atom": "La17", "spin": 0.17, "from_the_added_atom_angstrom": 7.1, "bonds": "O at 2.29, O at 2.34, O at 2.49, O at 2.50, O at 2.64, O at 2.96 Å"}], "other_minima": [{"uncorrected_energy_over_this_in_hse06_ev": 0.48, "unpaired_electrons": 2}], "unpaired_electrons_tried_in_either_method": [2], "starts": {"HSE06": 2, "r²SCAN": 10}, "largest_force_ev_per_angstrom": 0.047, "relaxed_positions_of_atoms_that_moved_over_0.15_angstrom": {"La17": [10.32, 4.35, 5.46], "O33": [10.73, 5.42, 3.42], "O56": [8.94, 2.52, 5.59], "O61": [8.76, 2.14, 1.6]}}]}